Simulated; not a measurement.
{"formula": "ScTi2Pt3", "space_group": "P2/m", "property": "plasma frequency and Fermi velocity", "method": {"name": "r²SCAN", "program": "The DFT code and BoltzTraP2 26.3.1", "known_error": "In our tests on 28 metals, its plasma frequencies missed the measured ones by 13% in the median and were mostly too high, most of all in the magnets Fe and FeSn, at 1.7 and 2.6 times the measured."}, "notes": ["BoltzTraP2 interpolated the bands from 8479 irreducible k-points. The sums over the Fermi surface are at 300 K, without spin–orbit coupling. The plasma frequency is Drude's, unscreened. All electrons are taken to have one mean free path λ, which isn't calculated. Correlations that make electrons heavier are left out.", "These are the figures of the magnetic order that is given, and can change much with that order.", "The remaining notes are on the crystal's structure and ground state.", "r²SCAN can give a metal moments that are too large, or that the real one lacks, and can choose the wrong order."], "values": {"plasma_frequency_eV": 2.84, "rms_fermi_velocity_1e5_m_per_s": 2.99, "resistivity_times_mean_free_path_1e-16_ohm_m2": 20.1, "lowest_plasma_frequency_eV": 2.03, "highest_plasma_frequency_eV": 3.33, "resistivity_times_mean_free_path_along_best_axis_1e-16_ohm_m2": 15.0, "resistivity_times_mean_free_path_along_worst_axis_1e-16_ohm_m2": 35.6}, "structure": {"cell": {"a": 4.83, "b": 5.739, "c": 7.31, "beta": 107.02}, "sites": [["Sc", "2m", 0.2747, 0, 0.6609], ["Ti", "1a", 0, 0, 0], ["Ti", "1b", 0, 0.5, 0], ["Ti", "2n", 0.2568, 0.5, 0.6491], ["Pt", "2j", 0.5, 0.2545, 0], ["Pt", "4o", 0.2381, 0.256, 0.319]], "relaxed_in": "r²SCAN", "starting_structure": "a calculated one from the Alexandria database"}, "ground_state": {"method": "r²SCAN", "program": "dft", "energy_above_hull_meV_per_atom": 61, "magnetic_order": "antiferromagnetic"}, "notes_on_the_results": {"notes": ["The plasma frequency is 3.33 eV along b, 3.00 at 11° from the normal to the bc plane and 2.03 at 11° from c, with a root mean square of 2.84. On their own k-mesh, these sums have 0.56 states per eV and atom at the Fermi level.", "The resistivity times λ is 15.0 × 10⁻¹⁶ Ω m² along b, 18.5 at 12° from the normal to the bc plane and 35.6 at 12° from c, with a harmonic mean of 20.1."]}, "run_times": {"this_property": ["r²SCAN single point with band energies, 60 runs (24 atoms, 240 k-points, spin-polarised): from 78 s (bands at 160 k-points) to 8.6 min (bands at 273 k-points) on 16 vCPUs, summing to 3.9 h.", "BoltzTraP2, band interpolation and Boltzmann transport, 5 runs (24 atoms): from 4 s (34 bands, 63 irreducible k-points) to 50 s (34 bands, 2,976 irreducible k-points) on 4 vCPUs (Intel Xeon), summing to 72 s.", "BoltzTraP2, band interpolation and Boltzmann transport (24 atoms, 34 bands, 8,479 irreducible k-points): 3.8 min on 32 vCPUs (AMD EPYC).", "Together these used 64 vCPU-hours."]}}